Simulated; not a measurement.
{"formula": "BiVO4", "space_group": "C2", "property": "orbital make-up of the electronic states", "method": {"name": "r²SCAN, with Löwdin's projections of the states", "program": "our DFT code", "known_error": "In our tests on 61 crystals, our DFT code and VASP agreed within 0.05 eV on a centre and 1 point on a share nine times in ten, but another choice of orbitals often changes a share by 10 to 60% of itself, and typically moves a centre by 0.1 eV, or by 0.3 for an early metal's d and 0.7 for a metal's p."}, "notes": ["Our DFT code projects the states on free atoms' orbitals, made orthogonal by Löwdin's method, and our own script averages over energy, so counts and shares are approximate.", "A shell's centre is the mean energy of the middle 80% of its filled states, over all its element's atoms, and its marks are the means around their 10% and 90% points. Its count includes its share of the bonds, so a formally empty shell has one too.", "What a shell has below the lowest energy that is counted, as in the 2s bands of N, O and F, is left out, so its count can be short.", "Energies are from the valence-band top, and states are counted down to −12 eV, or −17 for Bi 6s. A shell may have gaps between its marks, so its centre is a mean and needn't be a level. Weight in a distant band can pull a mark far out, and the centre too.", "The shares of the highest filled and the lowest empty state are means over any states that are degenerate with them. Those within 0.3 eV can differ, since a flatter band nearby can outweigh that state.", "The rest of the states lies in shells that aren't named, such as most elements' outer s, or in no orbital, as between the atoms. Most metals' empty p shells aren't projected on, so their neighbours' counts and shares take in part of that weight.", "These states are calculated without spin–orbit coupling, which would split Bi 6p.", "The remaining notes are on the crystal's structure and ground state.", "With spin–orbit coupling a gap in r²SCAN is usually too narrow, so it needn't be nearer the real one than the gap without."], "structure": {"cell": {"a": 7.734, "b": 5.485, "c": 5.263, "beta": 123.84}, "sites": [["Bi", "2a", 0, 0, 0], ["V", "2b", 0, 0.4327, 0.5], ["O", "4c", 0.1212, 0.2621, 0.8354], ["O", "4c", 0.193, 0.6101, 0.5433]], "relaxed_in": "r²SCAN", "starting_structure": "a calculated one from the Materials Project"}, "values": {"filled_shells": {"Bi 6s": {"electrons_per_atom": 1.7, "centre_eV": -7.51, "lower_mark_eV": -9.1, "upper_mark_eV": -1.0}, "Bi 6p": {"electrons_per_atom": 1.2, "centre_eV": -3.26, "lower_mark_eV": -4.4, "upper_mark_eV": -1.1}, "V 3d": {"electrons_per_atom": 2.9, "centre_eV": -2.94, "lower_mark_eV": -4.2, "upper_mark_eV": -1.5}, "O 2p": {"electrons_per_atom": 4.8, "centre_eV": -2.01, "lower_mark_eV": -4.0, "upper_mark_eV": -0.5}}, "shares_within_0.3_eV_of_the_valence_band_top_percent": {"O 2p": 91, "Bi 6s": 4, "V 3d": 2, "Bi 6p": 2, "the rest": 2}, "shares_within_0.3_eV_of_the_conduction_band_bottom_percent": {"V 3d": 67, "Bi 6p": 18, "O 2p": 12, "the rest": 3}, "shares_of_the_highest_filled_state_percent": {"O 2p": 96, "Bi 6s": 2, "the rest": 1}, "shares_of_the_lowest_empty_state_percent": {"V 3d": 65, "Bi 6p": 24, "O 2p": 8, "the rest": 4}}, "ground_state": {"method": "r²SCAN", "program": "our DFT code", "energy_above_hull_meV_per_atom": 51, "magnetic_order": "none"}, "notes_on_the_results": {"notes": ["The remaining notes are on the crystal's structure and ground state.", "The crystal lies 51 meV per atom above another structure of this formula, one from the Materials Project in space group I4_1/a.", "Without spin–orbit coupling, a wide gap in r²SCAN of an oxide of Bi is typically within about 10% of the measured edge of absorption."]}, "run_times": {"this_property": ["Our DFT code, r²SCAN single point with density of states (6 atoms, 7×7×7 k-mesh, 15×15×15 k-mesh for the density of states): 26 s on 16 vCPUs (AMD EPYC)."]}}